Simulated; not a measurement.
{"material": "amorphous Si₀.₈Al₀.₂O₁.₉ on 4H-SiC", "family": "amorphous insulators on GaN and silicon carbide", "design": {"channel": "4H-SiC", "host": "Si", "guest": "Al", "share": 0.2, "nitrogen": 0}, "what": "one periodic stack of amorphous Si₀.₈Al₀.₂O₁.₉ and 4H-SiC(0001), with two interfaces", "formula": "Al8C120H24O88Si152", "method": "Quenched from the melt with the learned potential PET-MAD, and partly relaxed in r²SCAN with the channel's inner planes held. The barriers use this stack's line-up, HSE06 edges for the channel, and dielectric-dependent PBE0 edges for the vibrating glass. The channel is two mirrored halves, whose backs are capped with hydrogen and face each other across a gap.", "check_against_measurements": {"summary": "Barriers for holes were compared with 18 photoemission values from three groups, mostly of simple oxides on GaN. A change of insulator within one group's values was 0.63 eV off, against 1.03 eV for predicting no change, but among the metal oxides alone it was hardly better than predicting no change. Barriers for electrons failed the same check (1.6 eV off, no better than no change), and oxynitrides, the interface's own dipole and the other properties are unchecked.", "properties": {"barrier for holes": {"bar": "missed, with an error in a change of 0.63 eV, where 0.5 was allowed and predicting no change gives 1.03", "least_change_taken_as_resolved": "0.65 eV"}}, "failed": {"barrier for electrons": "an error in a change of 1.63 eV, against a bar of 0.50 and 1.60 for predicting no change"}}, "known_limit": "Against 12 measured cases on GaN and SiC, ten of this method's conduction edges were within about 0.8 eV, as often high as low. MgO's was about 3 eV too low, and that of an oxide of Al and Ti 1.5 eV too high. So a change in the barrier for electrons between insulators was no better than predicting none.", "caveats": ["By our own rule, a cell is partly crystallised if its cations' strongest Bragg peak is over half a perfect crystal's. Glassy ones have 0.15 to 0.4 of it, and some lie between.", "The hybrid's gaps of these glasses can miss those of real films by about 2 eV either way. Silica's is 9.9 eV against a measured 8.9 (Afanas'ev and Stesmans, 2000), and MgO's barriers on GaN are 2.3 eV for holes and 0.1 for electrons, against a measured 1.2 and 2.8 (Supardan and colleagues, 2019)."], "against_photoemission": "This very pair wasn't compared. In the check's SiO₂ on 4H-SiC, the insulator's conduction edge over the channel's valence edge is 0.13 eV above one group's measured value, and the barrier for holes is 0.88 eV above one group's measured value. This design may miss by another amount.", "quench_ps": 13.8, "partly_crystallised": false, "strongest_bragg_peak_of_the_cations": 0.227, "barriers_ev": {"electrons": 1.963, "holes": 3.877}, "r2scan_gap_at_one_k_point_ev": 2.776, "largest_force_left_ev_angstrom": 0.078, "structure_from_learned_potential": {"lattice_angstrom": [[9.228, 5.328, 0.0], [-9.228, 5.328, 0.0], [0.0, 0.0, 46.926]], "sites_fractional": [["Si", 0.0039, 0.4995, 0.5818], ["Si", 0.1609, 0.8246, 0.5824], ["Si", 0.0119, 0.0045, 0.5835], ["Si", 0.1646, 0.3324, 0.5831], ["Si", 0.3361, 0.6701, 0.5838], ["Si", 0.3419, 0.1702, 0.5838], ["Si", 0.4963, 0.4966, 0.5839], ["Si", 0.6646, 0.8342, 0.5887], ["Si", 0.5032, 0.0053, 0.5853], ["Si", 0.6734, 0.3388, 0.5815], ["Si", 0.8389, 0.6828, 0.5848], ["Si", 0.8329, 0.1665, 0.5848], ["C", 0.1702, 0.6653, 0.569], ["C", 0.3318, 0.9974, 0.5721], ["C", 0.1743, 0.1713, 0.5703], ["C", 0.3327, 0.5012, 0.5708], ["C", 0.5035, 0.8375, 0.572], ["C", 0.5045, 0.3361, 0.5695], ["C", 0.6646, 0.6681, 0.5729], ["C", 0.8361, 0.9987, 0.5731], ["C", 0.6686, 0.169, 0.5699], ["C", 0.8391, 0.5105, 0.5711], ["C", 0.0029, 0.8369, 0.5688], ["C", 0.9983, 0.3308, 0.5699], ["Si", 0.1677, 0.6665, 0.5296], ["Si", 0.333, 0.9995, 0.5309], ["Si", 0.168, 0.1673, 0.5302], ["Si", 0.3331, 0.5003, 0.5304], ["Si", 0.5012, 0.8343, 0.5312], ["Si", 0.5006, 0.3338, 0.5298], ["Si", 0.6662, 0.6674, 0.5313], ["Si", 0.833, 0.999, 0.5315], ["Si", 0.6668, 0.1664, 0.5302], ["Si", 0.8344, 0.5026, 0.5304], ["Si", 0.0001, 0.8337, 0.5296], ["Si", 0.9993, 0.3323, 0.53], ["C", 0.1667, 0.5, 0.517], ["C", 0.3333, 0.8333, 0.517], ["C", 0.1667, 1.0, 0.517], ["C", 0.3333, 0.3333, 0.517], ["C", 0.5, 0.6667, 0.517], ["C", 0.5, 0.1667, 0.517], ["C", 0.6667, 0.5, 0.517], ["C", 0.8333, 0.8333, 0.517], ["C", 0.6667, 1.0, 0.517], ["C", 0.8333, 0.3333, 0.517], ["C", 0.0, 0.6667, 0.517], ["C", 0.0, 0.1667, 0.517], ["Si", 0.1667, 0.5, 0.4767], ["Si", 0.3333, 0.8333, 0.4767], ["Si", 0.1667, 1.0, 0.4767], ["Si", 0.3333, 0.3333, 0.4767], ["Si", 0.5, 0.6667, 0.4767], ["Si", 0.5, 0.1667, 0.4767], ["Si", 0.6667, 0.5, 0.4767], ["Si", 0.8333, 0.8333, 0.4767], ["Si", 0.6667, 1.0, 0.4767], ["Si", 0.8333, 0.3333, 0.4767], ["Si", 0.0, 0.6667, 0.4767], ["Si", 0.0, 0.1667, 0.4767], ["C", 0.1667, 0.6667, 0.4632], ["C", 0.3333, 0.0, 0.4632], ["C", 0.1667, 0.1667, 0.4632], ["C", 0.3333, 0.5, 0.4632], ["C", 0.5, 0.8333, 0.4632], ["C", 0.5, 0.3333, 0.4632], ["C", 0.6667, 0.6667, 0.4632], ["C", 0.8333, 0.0, 0.4632], ["C", 0.6667, 0.1667, 0.4632], ["C", 0.8333, 0.5, 0.4632], ["C", 0.0, 0.8333, 0.4632], ["C", 0.0, 0.3333, 0.4632], ["Si", 0.1667, 0.6667, 0.423], ["Si", 0.3333, 0.0, 0.423], ["Si", 0.1667, 0.1667, 0.423], ["Si", 0.3333, 0.5, 0.423], ["Si", 0.5, 0.8333, 0.423], ["Si", 0.5, 0.3333, 0.423], ["Si", 0.6667, 0.6667, 0.423], ["Si", 0.8333, 0.0, 0.423], ["Si", 0.6667, 0.1667, 0.423], ["Si", 0.8333, 0.5, 0.423], ["Si", 0.0, 0.8333, 0.423], ["Si", 0.0, 0.3333, 0.423], ["C", 1.0, 0.5, 0.4097], ["C", 0.1667, 0.8333, 0.4097], ["C", 0.0, 0.0, 0.4097], ["C", 0.1667, 0.3333, 0.4097], ["C", 0.3333, 0.6667, 0.4097], ["C", 0.3333, 0.1667, 0.4097], ["C", 0.5, 0.5, 0.4097], ["C", 0.6667, 0.8333, 0.4097], ["C", 0.5, 1.0, 0.4097], ["C", 0.6667, 0.3333, 0.4097], ["C", 0.8333, 0.6667, 0.4097], ["C", 0.8333, 0.1667, 0.4097], ["Si", 1.0, 0.5, 0.3694], ["Si", 0.1667, 0.8333, 0.3694], ["Si", 0.0, 0.0, 0.3694], ["Si", 0.1667, 0.3333, 0.3694], ["Si", 0.3333, 0.6667, 0.3694], ["Si", 0.3333, 0.1667, 0.3694], ["Si", 0.5, 0.5, 0.3694], ["Si", 0.6667, 0.8333, 0.3694], ["Si", 0.5, 1.0, 0.3694], ["Si", 0.6667, 0.3333, 0.3694], ["Si", 0.8333, 0.6667, 0.3694], ["Si", 0.8333, 0.1667, 0.3694], ["C", 0.1667, 0.6667, 0.3559], ["C", 0.3333, 0.0, 0.3559], ["C", 0.1667, 0.1667, 0.3559], ["C", 0.3333, 0.5, 0.3559], ["C", 0.5, 0.8333, 0.3559], ["C", 0.5, 0.3333, 0.3559], ["C", 0.6667, 0.6667, 0.3559], ["C", 0.8333, 0.0, 0.3559], ["C", 0.6667, 0.1667, 0.3559], ["C", 0.8333, 0.5, 0.3559], ["C", 0.0, 0.8333, 0.3559], ["C", 0.0, 0.3333, 0.3559], ["H", 0.1667, 0.6667, 0.3331], ["H", 0.3333, 0.0, 0.3331], ["H", 0.1667, 0.1667, 0.3331], ["H", 0.3333, 0.5, 0.3331], ["H", 0.5, 0.8333, 0.3331], ["H", 0.5, 0.3333, 0.3331], ["H", 0.6667, 0.6667, 0.3331], ["H", 0.8333, 0.0, 0.3331], ["H", 0.6667, 0.1667, 0.3331], ["H", 0.8333, 0.5, 0.3331], ["H", 0.0, 0.8333, 0.3331], ["H", 0.0, 0.3333, 0.3331], ["Si", 0.9983, 0.5026, 0.0016], ["Si", 0.1752, 0.8403, 0.9995], ["Si", 0.9981, 0.0049, 0.9983], ["Si", 0.1636, 0.3375, 0.9991], ["Si", 0.3278, 0.6633, 0.0007], ["Si", 0.3348, 0.1756, 0.9989], ["Si", 0.4987, 0.5029, 0.0001], ["Si", 0.6634, 0.8315, 0.9984], ["Si", 0.5016, 0.0067, 0.0021], ["Si", 0.6658, 0.3346, 0.0003], ["Si", 0.8335, 0.6693, 0.9989], ["Si", 0.8289, 0.1686, 0.0001], ["C", 0.1658, 0.6704, 0.0141], ["C", 0.3346, 0.0078, 0.0136], ["C", 0.1651, 0.1706, 0.012], ["C", 0.3308, 0.4996, 0.014], ["C", 0.4969, 0.8333, 0.0123], ["C", 0.5009, 0.3372, 0.0132], ["C", 0.6678, 0.6692, 0.0132], ["C", 0.83, 0.0005, 0.0121], ["C", 0.6674, 0.1708, 0.0153], ["C", 0.8317, 0.5028, 0.0129], ["C", 0.0028, 0.8377, 0.0112], ["C", 0.9973, 0.3338, 0.0136], ["Si", 0.1667, 0.6676, 0.054], ["Si", 0.3334, 0.0017, 0.0537], ["Si", 0.1664, 0.1676, 0.053], ["Si", 0.3326, 0.4995, 0.0538], ["Si", 0.4995, 0.8329, 0.0533], ["Si", 0.5001, 0.3337, 0.0535], ["Si", 0.6671, 0.6672, 0.0534], ["Si", 0.8326, 0.9999, 0.053], ["Si", 0.6671, 0.1676, 0.0545], ["Si", 0.8327, 0.5005, 0.0536], ["Si", 0.0004, 0.8343, 0.0528], ["Si", 0.9995, 0.333, 0.0537], ["C", 0.1667, 0.5, 0.067], ["C", 0.3333, 0.8333, 0.067], ["C", 0.1667, 1.0, 0.067], ["C", 0.3333, 0.3333, 0.067], ["C", 0.5, 0.6667, 0.067], ["C", 0.5, 0.1667, 0.067], ["C", 0.6667, 0.5, 0.067], ["C", 0.8333, 0.8333, 0.067], ["C", 0.6667, 1.0, 0.067], ["C", 0.8333, 0.3333, 0.067], ["C", 0.0, 0.6667, 0.067], ["C", 0.0, 0.1667, 0.067], ["Si", 0.1667, 0.5, 0.1073], ["Si", 0.3333, 0.8333, 0.1073], ["Si", 0.1667, 1.0, 0.1073], ["Si", 0.3333, 0.3333, 0.1073], ["Si", 0.5, 0.6667, 0.1073], ["Si", 0.5, 0.1667, 0.1073], ["Si", 0.6667, 0.5, 0.1073], ["Si", 0.8333, 0.8333, 0.1073], ["Si", 0.6667, 1.0, 0.1073], ["Si", 0.8333, 0.3333, 0.1073], ["Si", 0.0, 0.6667, 0.1073], ["Si", 0.0, 0.1667, 0.1073], ["C", 0.1667, 0.6667, 0.1208], ["C", 0.3333, 0.0, 0.1208], ["C", 0.1667, 0.1667, 0.1208], ["C", 0.3333, 0.5, 0.1208], ["C", 0.5, 0.8333, 0.1208], ["C", 0.5, 0.3333, 0.1208], ["C", 0.6667, 0.6667, 0.1208], ["C", 0.8333, 0.0, 0.1208], ["C", 0.6667, 0.1667, 0.1208], ["C", 0.8333, 0.5, 0.1208], ["C", 0.0, 0.8333, 0.1208], ["C", 0.0, 0.3333, 0.1208], ["Si", 0.1667, 0.6667, 0.161], ["Si", 0.3333, 0.0, 0.161], ["Si", 0.1667, 0.1667, 0.161], ["Si", 0.3333, 0.5, 0.161], ["Si", 0.5, 0.8333, 0.161], ["Si", 0.5, 0.3333, 0.161], ["Si", 0.6667, 0.6667, 0.161], ["Si", 0.8333, 0.0, 0.161], ["Si", 0.6667, 0.1667, 0.161], ["Si", 0.8333, 0.5, 0.161], ["Si", 0.0, 0.8333, 0.161], ["Si", 0.0, 0.3333, 0.161], ["C", 1.0, 0.5, 0.1743], ["C", 0.1667, 0.8333, 0.1743], ["C", 0.0, 0.0, 0.1743], ["C", 0.1667, 0.3333, 0.1743], ["C", 0.3333, 0.6667, 0.1743], ["C", 0.3333, 0.1667, 0.1743], ["C", 0.5, 0.5, 0.1743], ["C", 0.6667, 0.8333, 0.1743], ["C", 0.5, 1.0, 0.1743], ["C", 0.6667, 0.3333, 0.1743], ["C", 0.8333, 0.6667, 0.1743], ["C", 0.8333, 0.1667, 0.1743], ["Si", 1.0, 0.5, 0.2146], ["Si", 0.1667, 0.8333, 0.2146], ["Si", 0.0, 0.0, 0.2146], ["Si", 0.1667, 0.3333, 0.2146], ["Si", 0.3333, 0.6667, 0.2146], ["Si", 0.3333, 0.1667, 0.2146], ["Si", 0.5, 0.5, 0.2146], ["Si", 0.6667, 0.8333, 0.2146], ["Si", 0.5, 1.0, 0.2146], ["Si", 0.6667, 0.3333, 0.2146], ["Si", 0.8333, 0.6667, 0.2146], ["Si", 0.8333, 0.1667, 0.2146], ["C", 0.1667, 0.6667, 0.2281], ["C", 0.3333, 0.0, 0.2281], ["C", 0.1667, 0.1667, 0.2281], ["C", 0.3333, 0.5, 0.2281], ["C", 0.5, 0.8333, 0.2281], ["C", 0.5, 0.3333, 0.2281], ["C", 0.6667, 0.6667, 0.2281], ["C", 0.8333, 0.0, 0.2281], ["C", 0.6667, 0.1667, 0.2281], ["C", 0.8333, 0.5, 0.2281], ["C", 0.0, 0.8333, 0.2281], ["C", 0.0, 0.3333, 0.2281], ["H", 0.1667, 0.6667, 0.2509], ["H", 0.3333, 0.0, 0.2509], ["H", 0.1667, 0.1667, 0.2509], ["H", 0.3333, 0.5, 0.2509], ["H", 0.5, 0.8333, 0.2509], ["H", 0.5, 0.3333, 0.2509], ["H", 0.6667, 0.6667, 0.2509], ["H", 0.8333, 0.0, 0.2509], ["H", 0.6667, 0.1667, 0.2509], ["H", 0.8333, 0.5, 0.2509], ["H", 0.0, 0.8333, 0.2509], ["H", 0.0, 0.3333, 0.2509], ["Si", 0.0226, 0.5632, 0.7193], ["O", 0.7942, 0.5951, 0.7813], ["O", 0.6777, 0.7904, 0.6969], ["Si", 0.8445, 0.6788, 0.9294], ["O", 0.6101, 0.2222, 0.7272], ["O", 0.3525, 0.9398, 0.688], ["O", 0.6444, 0.081, 0.7742], ["O", 0.5171, 0.0254, 0.6196], ["O", 0.4063, 0.6362, 0.8279], ["Si", 0.4829, 0.9029, 0.6892], ["O", 0.934, 0.8476, 0.9202], ["O", 0.5886, 0.4587, 0.7439], ["Si", 0.8355, 0.5225, 0.8082], ["Si", 0.5414, 0.6056, 0.8283], ["Si", 0.1788, 0.1286, 0.7289], ["Si", 0.519, 0.2491, 0.8107], ["O", 0.4918, 0.1477, 0.8718], ["O", 0.4692, 0.4697, 0.6186], ["O", 0.6991, 0.7502, 0.8253], ["Al", 0.5681, 0.6552, 0.9437], ["Si", 0.5533, 0.9822, 0.8004], ["O", 0.6672, 0.3167, 0.9652], ["Si", 0.4245, 0.3294, 0.6393], ["O", 0.9858, 0.2749, 0.7685], ["O", 0.8533, 0.9692, 0.8587], ["O", 0.4749, 0.9055, 0.8814], ["O", 0.6507, 0.7205, 0.7531], ["O", 0.4194, 0.8378, 0.9321], ["O", 0.1207, 0.7765, 0.6159], ["O", 0.8341, 0.666, 0.9639], ["O", 0.0177, 0.2545, 0.6685], ["O", 0.3806, 0.2221, 0.8288], ["O", 0.3356, 0.6746, 0.6187], ["Si", 0.3333, 0.19, 0.9298], ["O", 0.9927, 0.0171, 0.9637], ["O", 0.1463, 0.3165, 0.6174], ["O", 0.272, 0.4877, 0.6608], ["O", 0.2988, 0.6326, 0.9662], ["O", 0.6499, 0.8287, 0.6235], ["Si", 0.6603, 0.1695, 0.9526], ["O", 0.7405, 0.1204, 0.8749], ["O", 0.428, 0.3372, 0.9121], ["O", 0.0126, 0.4991, 0.6165], ["O", 0.5181, 0.0343, 0.9678], ["O", 0.8039, 0.1688, 0.9651], ["O", 0.1996, 0.7065, 0.8209], ["O", 0.8956, 0.0044, 0.8022], ["Si", 0.4972, 0.8083, 0.9056], ["O", 0.9341, 0.6567, 0.8299], ["Si", 0.0726, 0.6298, 0.9044], ["Al", 0.9545, 0.0946, 0.7707], ["O", 0.084, 0.4608, 0.706], ["Si", 0.3018, 0.8929, 0.9354], ["O", 0.0794, 0.6258, 0.8704], ["O", 0.5708, 0.3959, 0.6594], ["O", 0.1293, 0.5258, 0.9188], ["O", 0.2803, 0.2642, 0.6591], ["O", 0.8578, 0.4963, 0.7084], ["Si", 0.0168, 0.2881, 0.7025], ["O", 0.3548, 0.221, 0.7296], ["O", 0.532, 0.5281, 0.7967], ["O", 0.6855, 0.3429, 0.6164], ["Si", 0.0383, 0.6338, 0.637], ["Si", 0.5825, 0.0865, 0.8868], ["O", 0.3389, 0.1993, 0.9647], ["O", 0.1486, 0.9962, 0.7076], ["Si", 0.169, 0.3223, 0.6512], ["O", 0.6748, 0.6112, 0.9188], ["O", 0.0118, 0.5047, 0.9669], ["Si", 0.0994, 0.7303, 0.8433], ["Si", 0.3011, 0.6427, 0.6521], ["Al", 0.6966, 0.0958, 0.7395], ["Si", 0.1488, 0.5008, 0.9522], ["O", 0.177, 0.7958, 0.9128], ["O", 0.0973, 0.0746, 0.7585], ["O", 0.4932, 0.5085, 0.9659], ["O", 0.9235, 0.0878, 0.9112], ["O", 0.1598, 0.6546, 0.6599], ["O", 0.5337, 0.5287, 0.8584], ["O", 0.6332, 0.997, 0.6695], ["Si", 0.1719, 0.8769, 0.6917], ["O", 0.1867, 0.9032, 0.8494], ["O", 0.1132, 0.2274, 0.716], ["O", 0.2127, 0.529, 0.7862], ["O", 0.1517, 0.3564, 0.9638], ["O", 0.6523, 0.9644, 0.8238], ["O", 0.8763, 0.9205, 0.6598], ["Si", 0.7221, 0.4122, 0.6478], ["O", 0.8208, 0.1651, 0.6192], ["O", 0.9102, 0.5869, 0.915], ["O", 0.6721, 0.8794, 0.9043], ["O", 0.4265, 0.8229, 0.7893], ["Al", 0.5158, 0.504, 0.8948], ["O", 0.4309, 0.7493, 0.6734], ["Si", 0.0031, 0.0173, 0.9292], ["O", 0.3669, 0.0577, 0.9246], ["Al", 0.6939, 0.8583, 0.6609], ["O", 0.7221, 0.2768, 0.6654], ["O", 0.931, 0.4461, 0.8011], ["O", 0.0286, 0.5422, 0.7528], ["Al", 0.7528, 0.3165, 0.7026], ["O", 0.0524, 0.0048, 0.6174], ["O", 0.1673, 0.1191, 0.9196], ["Si", 0.3121, 0.6715, 0.8058], ["Si", 0.9671, 0.8748, 0.6405], ["O", 0.378, 0.1918, 0.6181], ["O", 0.8583, 0.7323, 0.6192], ["O", 0.0733, 0.8439, 0.6623], ["Si", 0.0403, 0.4412, 0.7775], ["O", 0.4879, 0.075, 0.8173], ["O", 0.4569, 0.6354, 0.9109], ["O", 0.4967, 0.237, 0.7768], ["O", 0.8414, 0.218, 0.7129], ["Al", 0.3515, 0.0638, 0.8469], ["Si", 0.8014, 0.0177, 0.8868], ["Si", 0.643, 0.5789, 0.7695], ["O", 0.7999, 0.996, 0.7428], ["Al", 0.6724, 0.1214, 0.6403], ["O", 0.5586, 0.9176, 0.7217], ["Si", 0.5102, 0.284, 0.7444], ["Si", 0.7813, 0.9255, 0.827], ["O", 0.8754, 0.5579, 0.6519], ["Si", 0.6791, 0.8389, 0.7287], ["O", 0.6519, 0.8124, 0.9639], ["O", 0.2098, 0.8539, 0.9653], ["O", 0.1159, 0.7329, 0.7109], ["O", 0.6391, 0.1501, 0.9191], ["O", 0.6784, 0.3846, 0.819]]}, "structure_after_r2scan": {"lattice_angstrom": [[9.228, 5.328, 0.0], [-9.228, 5.328, 0.0], [0.0, 0.0, 46.926]], "sites_fractional": [["Si", 0.0032, 0.5004, 0.5824], ["Si", 0.1624, 0.8247, 0.5825], ["Si", 0.0097, 0.0017, 0.5836], ["Si", 0.1635, 0.3301, 0.5831], ["Si", 0.3346, 0.6671, 0.5837], ["Si", 0.341, 0.1682, 0.5837], ["Si", 0.4956, 0.4943, 0.5841], ["Si", 0.6643, 0.8318, 0.5883], ["Si", 0.5023, 0.003, 0.5853], ["Si", 0.6726, 0.3371, 0.5816], ["Si", 0.8382, 0.6774, 0.5842], ["Si", 0.8324, 0.1651, 0.585], ["C", 0.1698, 0.6645, 0.5691], ["C", 0.3322, 0.9966, 0.5719], ["C", 0.1727, 0.1686, 0.5705], ["C", 0.3321, 0.4988, 0.5709], ["C", 0.5025, 0.8352, 0.5721], ["C", 0.504, 0.3345, 0.5696], ["C", 0.6643, 0.6658, 0.5729], ["C", 0.8356, 0.9976, 0.573], ["C", 0.6681, 0.1675, 0.5701], ["C", 0.8379, 0.5075, 0.5707], ["C", 0.0024, 0.8349, 0.5691], ["C", 0.998, 0.331, 0.5705], ["Si", 0.1676, 0.6662, 0.5297], ["Si", 0.3331, 0.9991, 0.5308], ["Si", 0.1678, 0.1667, 0.5303], ["Si", 0.3329, 0.4998, 0.5304], ["Si", 0.501, 0.834, 0.5312], ["Si", 0.5005, 0.3336, 0.5299], ["Si", 0.666, 0.6667, 0.5313], ["Si", 0.8331, 0.9989, 0.5315], ["Si", 0.6667, 0.1662, 0.5303], ["Si", 0.8343, 0.5021, 0.5302], ["Si", 0.0001, 0.8334, 0.5297], ["Si", 0.9991, 0.3325, 0.5303], ["C", 0.1667, 0.5, 0.517], ["C", 0.3333, 0.8333, 0.517], ["C", 0.1667, 1.0, 0.517], ["C", 0.3333, 0.3333, 0.517], ["C", 0.5, 0.6667, 0.517], ["C", 0.5, 0.1667, 0.517], ["C", 0.6667, 0.5, 0.517], ["C", 0.8333, 0.8333, 0.517], ["C", 0.6667, 1.0, 0.517], ["C", 0.8333, 0.3333, 0.517], ["C", 0.0, 0.6667, 0.517], ["C", 0.0, 0.1667, 0.517], ["Si", 0.1667, 0.5, 0.4767], ["Si", 0.3333, 0.8333, 0.4767], ["Si", 0.1667, 1.0, 0.4767], ["Si", 0.3333, 0.3333, 0.4767], ["Si", 0.5, 0.6667, 0.4767], ["Si", 0.5, 0.1667, 0.4767], ["Si", 0.6667, 0.5, 0.4767], ["Si", 0.8333, 0.8333, 0.4767], ["Si", 0.6667, 1.0, 0.4767], ["Si", 0.8333, 0.3333, 0.4767], ["Si", 0.0, 0.6667, 0.4767], ["Si", 0.0, 0.1667, 0.4767], ["C", 0.1667, 0.6667, 0.4632], ["C", 0.3333, 0.0, 0.4632], ["C", 0.1667, 0.1667, 0.4632], ["C", 0.3333, 0.5, 0.4632], ["C", 0.5, 0.8333, 0.4632], ["C", 0.5, 0.3333, 0.4632], ["C", 0.6667, 0.6667, 0.4632], ["C", 0.8333, 0.0, 0.4632], ["C", 0.6667, 0.1667, 0.4632], ["C", 0.8333, 0.5, 0.4632], ["C", 0.0, 0.8333, 0.4632], ["C", 0.0, 0.3333, 0.4632], ["Si", 0.1667, 0.6667, 0.423], ["Si", 0.3333, 0.0, 0.423], ["Si", 0.1667, 0.1667, 0.423], ["Si", 0.3333, 0.5, 0.423], ["Si", 0.5, 0.8333, 0.423], ["Si", 0.5, 0.3333, 0.423], ["Si", 0.6667, 0.6667, 0.423], ["Si", 0.8333, 0.0, 0.423], ["Si", 0.6667, 0.1667, 0.423], ["Si", 0.8333, 0.5, 0.423], ["Si", 0.0, 0.8333, 0.423], ["Si", 0.0, 0.3333, 0.423], ["C", 1.0, 0.5, 0.4097], ["C", 0.1667, 0.8333, 0.4097], ["C", 0.0, 0.0, 0.4097], ["C", 0.1667, 0.3333, 0.4097], ["C", 0.3333, 0.6667, 0.4097], ["C", 0.3333, 0.1667, 0.4097], ["C", 0.5, 0.5, 0.4097], ["C", 0.6667, 0.8333, 0.4097], ["C", 0.5, 1.0, 0.4097], ["C", 0.6667, 0.3333, 0.4097], ["C", 0.8333, 0.6667, 0.4097], ["C", 0.8333, 0.1667, 0.4097], ["Si", 1.0, 0.5, 0.3694], ["Si", 0.1667, 0.8333, 0.3694], ["Si", 0.0, 0.0, 0.3694], ["Si", 0.1667, 0.3333, 0.3694], ["Si", 0.3333, 0.6667, 0.3694], ["Si", 0.3333, 0.1667, 0.3694], ["Si", 0.5, 0.5, 0.3694], ["Si", 0.6667, 0.8333, 0.3694], ["Si", 0.5, 1.0, 0.3694], ["Si", 0.6667, 0.3333, 0.3694], ["Si", 0.8333, 0.6667, 0.3694], ["Si", 0.8333, 0.1667, 0.3694], ["C", 0.1667, 0.6667, 0.3559], ["C", 0.3333, 0.0, 0.3559], ["C", 0.1667, 0.1667, 0.3559], ["C", 0.3333, 0.5, 0.3559], ["C", 0.5, 0.8333, 0.3559], ["C", 0.5, 0.3333, 0.3559], ["C", 0.6667, 0.6667, 0.3559], ["C", 0.8333, 0.0, 0.3559], ["C", 0.6667, 0.1667, 0.3559], ["C", 0.8333, 0.5, 0.3559], ["C", 0.0, 0.8333, 0.3559], ["C", 0.0, 0.3333, 0.3559], ["H", 0.1667, 0.6667, 0.3331], ["H", 0.3333, 0.0, 0.3331], ["H", 0.1667, 0.1667, 0.3331], ["H", 0.3333, 0.5, 0.3331], ["H", 0.5, 0.8333, 0.3331], ["H", 0.5, 0.3333, 0.3331], ["H", 0.6667, 0.6667, 0.3331], ["H", 0.8333, 0.0, 0.3331], ["H", 0.6667, 0.1667, 0.3331], ["H", 0.8333, 0.5, 0.3331], ["H", 0.0, 0.8333, 0.3331], ["H", 0.0, 0.3333, 0.3331], ["Si", 0.9971, 0.4991, 0.0017], ["Si", 0.1735, 0.8361, 0.9998], ["Si", 0.9965, 0.0007, 0.9984], ["Si", 0.1624, 0.3332, 0.9997], ["Si", 0.3257, 0.6595, 0.0007], ["Si", 0.333, 0.1707, 0.9992], ["Si", 0.4972, 0.4988, 0.0004], ["Si", 0.6618, 0.8276, 0.9984], ["Si", 0.5001, 0.0029, 0.0021], ["Si", 0.6645, 0.3309, 0.0002], ["Si", 0.8322, 0.6655, 0.9992], ["Si", 0.8276, 0.1651, 0.0002], ["C", 0.1644, 0.6671, 0.0142], ["C", 0.3332, 0.004, 0.0136], ["C", 0.1636, 0.1665, 0.0121], ["C", 0.3301, 0.4967, 0.0141], ["C", 0.4955, 0.8302, 0.0122], ["C", 0.4995, 0.3334, 0.0132], ["C", 0.6667, 0.6658, 0.0133], ["C", 0.8291, 0.9974, 0.012], ["C", 0.6661, 0.1674, 0.0152], ["C", 0.8306, 0.4994, 0.013], ["C", 0.0015, 0.8344, 0.0112], ["C", 0.996, 0.3306, 0.0138], ["Si", 0.1665, 0.667, 0.054], ["Si", 0.3332, 0.0011, 0.0537], ["Si", 0.166, 0.1668, 0.053], ["Si", 0.3325, 0.499, 0.0538], ["Si", 0.4992, 0.8322, 0.0532], ["Si", 0.5, 0.3331, 0.0534], ["Si", 0.6669, 0.6666, 0.0534], ["Si", 0.8323, 0.9992, 0.0529], ["Si", 0.6668, 0.1671, 0.0544], ["Si", 0.8324, 0.4997, 0.0535], ["Si", 0.0003, 0.8336, 0.0528], ["Si", 0.9991, 0.3322, 0.0537], ["C", 0.1667, 0.5, 0.067], ["C", 0.3333, 0.8333, 0.067], ["C", 0.1667, 1.0, 0.067], ["C", 0.3333, 0.3333, 0.067], ["C", 0.5, 0.6667, 0.067], ["C", 0.5, 0.1667, 0.067], ["C", 0.6667, 0.5, 0.067], ["C", 0.8333, 0.8333, 0.067], ["C", 0.6667, 1.0, 0.067], ["C", 0.8333, 0.3333, 0.067], ["C", 0.0, 0.6667, 0.067], ["C", 0.0, 0.1667, 0.067], ["Si", 0.1667, 0.5, 0.1073], ["Si", 0.3333, 0.8333, 0.1073], ["Si", 0.1667, 1.0, 0.1073], ["Si", 0.3333, 0.3333, 0.1073], ["Si", 0.5, 0.6667, 0.1073], ["Si", 0.5, 0.1667, 0.1073], ["Si", 0.6667, 0.5, 0.1073], ["Si", 0.8333, 0.8333, 0.1073], ["Si", 0.6667, 1.0, 0.1073], ["Si", 0.8333, 0.3333, 0.1073], ["Si", 0.0, 0.6667, 0.1073], ["Si", 0.0, 0.1667, 0.1073], ["C", 0.1667, 0.6667, 0.1208], ["C", 0.3333, 0.0, 0.1208], ["C", 0.1667, 0.1667, 0.1208], ["C", 0.3333, 0.5, 0.1208], ["C", 0.5, 0.8333, 0.1208], ["C", 0.5, 0.3333, 0.1208], ["C", 0.6667, 0.6667, 0.1208], ["C", 0.8333, 0.0, 0.1208], ["C", 0.6667, 0.1667, 0.1208], ["C", 0.8333, 0.5, 0.1208], ["C", 0.0, 0.8333, 0.1208], ["C", 0.0, 0.3333, 0.1208], ["Si", 0.1667, 0.6667, 0.161], ["Si", 0.3333, 0.0, 0.161], ["Si", 0.1667, 0.1667, 0.161], ["Si", 0.3333, 0.5, 0.161], ["Si", 0.5, 0.8333, 0.161], ["Si", 0.5, 0.3333, 0.161], ["Si", 0.6667, 0.6667, 0.161], ["Si", 0.8333, 0.0, 0.161], ["Si", 0.6667, 0.1667, 0.161], ["Si", 0.8333, 0.5, 0.161], ["Si", 0.0, 0.8333, 0.161], ["Si", 0.0, 0.3333, 0.161], ["C", 1.0, 0.5, 0.1743], ["C", 0.1667, 0.8333, 0.1743], ["C", 0.0, 0.0, 0.1743], ["C", 0.1667, 0.3333, 0.1743], ["C", 0.3333, 0.6667, 0.1743], ["C", 0.3333, 0.1667, 0.1743], ["C", 0.5, 0.5, 0.1743], ["C", 0.6667, 0.8333, 0.1743], ["C", 0.5, 1.0, 0.1743], ["C", 0.6667, 0.3333, 0.1743], ["C", 0.8333, 0.6667, 0.1743], ["C", 0.8333, 0.1667, 0.1743], ["Si", 1.0, 0.5, 0.2146], ["Si", 0.1667, 0.8333, 0.2146], ["Si", 0.0, 0.0, 0.2146], ["Si", 0.1667, 0.3333, 0.2146], ["Si", 0.3333, 0.6667, 0.2146], ["Si", 0.3333, 0.1667, 0.2146], ["Si", 0.5, 0.5, 0.2146], ["Si", 0.6667, 0.8333, 0.2146], ["Si", 0.5, 1.0, 0.2146], ["Si", 0.6667, 0.3333, 0.2146], ["Si", 0.8333, 0.6667, 0.2146], ["Si", 0.8333, 0.1667, 0.2146], ["C", 0.1667, 0.6667, 0.2281], ["C", 0.3333, 0.0, 0.2281], ["C", 0.1667, 0.1667, 0.2281], ["C", 0.3333, 0.5, 0.2281], ["C", 0.5, 0.8333, 0.2281], ["C", 0.5, 0.3333, 0.2281], ["C", 0.6667, 0.6667, 0.2281], ["C", 0.8333, 0.0, 0.2281], ["C", 0.6667, 0.1667, 0.2281], ["C", 0.8333, 0.5, 0.2281], ["C", 0.0, 0.8333, 0.2281], ["C", 0.0, 0.3333, 0.2281], ["H", 0.1667, 0.6667, 0.2509], ["H", 0.3333, 0.0, 0.2509], ["H", 0.1667, 0.1667, 0.2509], ["H", 0.3333, 0.5, 0.2509], ["H", 0.5, 0.8333, 0.2509], ["H", 0.5, 0.3333, 0.2509], ["H", 0.6667, 0.6667, 0.2509], ["H", 0.8333, 0.0, 0.2509], ["H", 0.6667, 0.1667, 0.2509], ["H", 0.8333, 0.5, 0.2509], ["H", 0.0, 0.8333, 0.2509], ["H", 0.0, 0.3333, 0.2509], ["Si", 0.0144, 0.5421, 0.7201], ["O", 0.7841, 0.5697, 0.7809], ["O", 0.6688, 0.7702, 0.6964], ["Si", 0.8422, 0.6685, 0.9299], ["O", 0.6018, 0.1986, 0.7272], ["O", 0.3437, 0.9198, 0.6887], ["O", 0.6334, 0.0537, 0.774], ["O", 0.5154, 0.0206, 0.6198], ["O", 0.4003, 0.613, 0.8289], ["Si", 0.4766, 0.8863, 0.689], ["O", 0.9334, 0.8367, 0.9203], ["O", 0.5756, 0.4332, 0.744], ["Si", 0.825, 0.4959, 0.8077], ["Si", 0.5358, 0.5834, 0.8289], ["Si", 0.1689, 0.1051, 0.728], ["Si", 0.5084, 0.2218, 0.8103], ["O", 0.484, 0.1292, 0.8711], ["O", 0.4694, 0.4662, 0.6189], ["O", 0.6934, 0.7282, 0.8263], ["Al", 0.5684, 0.6473, 0.9441], ["Si", 0.5433, 0.9555, 0.8004], ["O", 0.6658, 0.3114, 0.9651], ["Si", 0.4242, 0.3247, 0.6392], ["O", 0.9777, 0.2504, 0.7683], ["O", 0.8481, 0.9539, 0.8584], ["O", 0.47, 0.891, 0.8817], ["O", 0.6401, 0.6963, 0.7526], ["O", 0.4202, 0.8298, 0.9327], ["O", 0.1299, 0.784, 0.6163], ["O", 0.8305, 0.6589, 0.9642], ["O", 0.0123, 0.2344, 0.6683], ["O", 0.3694, 0.1958, 0.8279], ["O", 0.3337, 0.6672, 0.6187], ["Si", 0.3293, 0.1774, 0.9301], ["O", 0.9891, 0.0087, 0.9637], ["O", 0.1428, 0.3098, 0.6174], ["O", 0.2573, 0.4767, 0.6612], ["O", 0.2935, 0.6249, 0.9663], ["O", 0.6523, 0.8246, 0.6233], ["Si", 0.6586, 0.1642, 0.9525], ["O", 0.7349, 0.1058, 0.8748], ["O", 0.4262, 0.3253, 0.9128], ["O", 0.01, 0.5082, 0.6171], ["O", 0.5163, 0.0295, 0.9677], ["O", 0.8019, 0.1637, 0.9652], ["O", 0.1902, 0.6776, 0.822], ["O", 0.8849, 0.9785, 0.8016], ["Si", 0.4939, 0.7962, 0.906], ["O", 0.9243, 0.6292, 0.8293], ["Si", 0.0666, 0.6132, 0.905], ["Al", 0.9469, 0.0702, 0.7703], ["O", 0.0716, 0.4389, 0.7056], ["Si", 0.2988, 0.8807, 0.9357], ["O", 0.0669, 0.6049, 0.871], ["O", 0.5681, 0.386, 0.6598], ["O", 0.1231, 0.5084, 0.919], ["O", 0.2806, 0.261, 0.6592], ["O", 0.8464, 0.4731, 0.7116], ["Si", 0.0086, 0.2668, 0.7021], ["O", 0.345, 0.1946, 0.7291], ["O", 0.5253, 0.5075, 0.797], ["O", 0.6867, 0.3446, 0.6166], ["Si", 0.0364, 0.6433, 0.6383], ["Si", 0.5774, 0.0729, 0.8869], ["O", 0.3354, 0.1878, 0.9648], ["O", 0.1362, 0.9737, 0.7061], ["Si", 0.1641, 0.3115, 0.651], ["O", 0.6729, 0.6012, 0.919], ["O", 0.0096, 0.4981, 0.967], ["Si", 0.0888, 0.7055, 0.8432], ["Si", 0.2939, 0.6327, 0.6515], ["Al", 0.6886, 0.0733, 0.7395], ["Si", 0.1452, 0.4908, 0.9526], ["O", 0.1756, 0.7784, 0.9131], ["O", 0.0881, 0.0489, 0.7576], ["O", 0.4916, 0.5016, 0.9662], ["O", 0.9192, 0.0745, 0.9109], ["O", 0.1602, 0.6547, 0.6603], ["O", 0.5288, 0.5068, 0.859], ["O", 0.6277, 0.9845, 0.6699], ["Si", 0.1624, 0.8532, 0.6914], ["O", 0.1766, 0.8791, 0.8488], ["O", 0.106, 0.2081, 0.7161], ["O", 0.2043, 0.4994, 0.7879], ["O", 0.1491, 0.348, 0.9643], ["O", 0.6427, 0.9395, 0.824], ["O", 0.8703, 0.9041, 0.6609], ["Si", 0.7212, 0.4048, 0.6484], ["O", 0.819, 0.1612, 0.6195], ["O", 0.906, 0.5738, 0.916], ["O", 0.6685, 0.8657, 0.904], ["O", 0.4158, 0.7955, 0.7899], ["Al", 0.5132, 0.4914, 0.8956], ["O", 0.4277, 0.7353, 0.6728], ["Si", 0.9997, 0.0064, 0.9294], ["O", 0.3605, 0.044, 0.9243], ["Al", 0.6883, 0.8449, 0.6608], ["O", 0.7169, 0.2647, 0.6655], ["O", 0.9189, 0.4187, 0.8], ["O", 0.0353, 0.5262, 0.7533], ["Al", 0.7454, 0.2961, 0.7028], ["O", 0.0429, 0.9972, 0.618], ["O", 0.1639, 0.1089, 0.9197], ["Si", 0.3035, 0.6446, 0.8067], ["Si", 0.9594, 0.8634, 0.64], ["O", 0.3754, 0.1871, 0.6181], ["O", 0.8593, 0.7176, 0.6194], ["O", 0.0588, 0.8171, 0.6618], ["Si", 0.0344, 0.4168, 0.7777], ["O", 0.4772, 0.0483, 0.817], ["O", 0.4544, 0.624, 0.9112], ["O", 0.4855, 0.2099, 0.7763], ["O", 0.8329, 0.1954, 0.7128], ["Al", 0.3417, 0.0401, 0.8468], ["Si", 0.7973, 0.004, 0.8865], ["Si", 0.633, 0.5551, 0.7693], ["O", 0.7912, 0.9727, 0.7426], ["Al", 0.6696, 0.1102, 0.6405], ["O", 0.55, 0.8958, 0.7216], ["Si", 0.4997, 0.2589, 0.7441], ["Si", 0.7737, 0.9035, 0.827], ["O", 0.8728, 0.5481, 0.6546], ["Si", 0.6701, 0.8163, 0.7284], ["O", 0.6498, 0.8053, 0.9639], ["O", 0.2078, 0.8464, 0.9654], ["O", 0.1038, 0.7121, 0.7115], ["O", 0.6356, 0.1425, 0.9189], ["O", 0.6678, 0.358, 0.8185]]}, "definitions": "The barrier for holes is the channel's valence edge less the insulator's, and that for electrons is the insulator's conduction edge less the channel's. By our own rule, the glass's valence edge passes over one filled level for every 20 anions, which in oxides usually puts it 0.2 to 0.7 eV under the highest, and with nitrogen can put it further. Its conduction edge passes over up to as many empty levels that are spread over fewer than ten atoms.", "run_times": ["r²SCAN and HSE06 on the channel's crystal (8 atoms): 8 s on 16 vCPUs (Intel Xeon).", "melt, quench and vibrations of the glass with PET-MAD, 6 runs (116 atoms): 2,184 to 2,346 s each on 4 vCPUs (AMD EPYC).", "r²SCAN relaxation of the glass in the DFT code, 6 runs (116 atoms): 107 to 225 s each on 16 vCPUs (AMD EPYC, Intel Xeon).", "levels of the glass in the DFT code, once with HSE06 and twice with dielectric-dependent PBE0, 6 runs (116 atoms): 189 to 423 s each on 16 vCPUs (AMD EPYC).", "melt and quench of the insulator on the channel with PET-MAD, 10 runs (296 atoms): 712 to 4,034 s each on 16 vCPUs (AMD EPYC, Intel Xeon).", "r²SCAN relaxation of the stack in the DFT code, 10 runs (392 atoms): 170 to 347 s each on 16 vCPUs (AMD EPYC, Intel Xeon)."]}